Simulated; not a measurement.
{"material": "P6₃/mmc Ti₂AlN(0001) on Im-3m Fe(111)", "family": "joints between two conductors", "design": {"substrate": "Fe", "film": "Ti2AlN", "fit": 1}, "method": "One abrupt interface between two stoichiometric slabs in vacuum, at 0 K, with the film strained to the substrate. Indices are on the axes of each space group's standard setting. Each crystal was relaxed beforehand in r²SCAN+rVV10 in VASP. The learned potential PET-MAD ranked its faces and endings, and with D3 chose the arrangement, and but for magnetic metals and some other magnets set the film's thinning and inner displacements and each slab's far face, which DFT holds as they are. r²SCAN+rVV10 in our DFT code (PAW, 480 eV, dipole correction) relaxed up to 6 Å on each side of the interface, and the same atoms of each slab alone, for up to three pairs of endings. The values are those of the pair with the highest work of separation less the cost of its two cuts, which is the potential's less what the bare slabs gain in DFT.", "check_against_measurements": {"summary": "The works were compared with published values for 30 pairs. The 6 pairs of solid elements, whose values rest on estimated surface energies, were 0.27 J/m² off (root mean square), but the 24 of a metal on a carbide, nitride or boride, mostly measured as liquid drops and then raised by 28% (the median by which the solid metals' calculated surface energies exceed their liquids' measured surface tensions), were 1.3 J/m² too high on average, and their differences hardly beat predicting none (1.15 against 1.26 J/m²). The work functions of 41 faces, nearly all of elements, were 0.31 eV off, and 0.11 eV too low on average. Works between other compounds, and the distance, are unchecked. About a fifth of the library was added after this comparison: most of its magnets, ordered alloys and semimetals, every crystal of over 24 atoms, and those with Pr, Nd or a noble gas.", "properties": {"work of separation": {"bar": "missed, with an error in a change of 1.18 J/m², against a bar of 0.45 and 1.44 for predicting no change", "least_change_taken_as_resolved": "1.45 J/m²"}, "contact potential": {"bar": "missed, with an error in a change of 0.41 eV, against a bar of 0.30 and 0.82 for predicting no change", "least_change_taken_as_resolved": "0.45 eV"}}}, "warnings": ["Nothing tests how far the two crystals would react in time, or whether this interface could be grown. Other faces, endings or oxygen contents can give very different values."], "substrate": {"formula": "Fe", "space_group": "Im-3m", "lattice_lengths_A": [2.855, 2.855, 2.855], "face": "(111)", "cells_in_the_ending": 1, "outer_planes_before_relaxing": "Fe, Fe at 0.8 Å, Fe at 1.6 Å, Fe at 2.5 Å", "bare_work_function_eV": 3.84}, "film": {"formula": "Ti2AlN", "space_group": "P6_3/mmc", "lattice_lengths_A": [2.975, 2.975, 13.605], "face": "(0001)", "cells_in_the_ending": 1, "outer_planes_before_relaxing": "Ti, N at 1.2 Å, Ti at 2.3 Å", "on_the_relaxed_bare_face": "each element's outermost atom lies at a depth of 0.0 Å for Ti, 1.1 Å for N and 4.5 Å for Al", "note": "The lattice lengths are the unstrained crystal's, and the bare levels the strained film's.", "bare_work_function_eV": 4.91}, "fit": "7 cells of Ti₂AlN(0001) on 4 of Fe(111), with [41-50] along [10-1], in 56.5 Å² and 112 atoms; the film is strained by +2.6% and +2.6% in the plane and −1.3% along its normal", "values": {"work_of_separation_J_per_m2": 4.29, "shortest_distance_across_A": 2.24, "contact_potential_eV": 1.08}, "standard_errors": {}, "definitions": {"work_of_separation_J_per_m2": "The energy to part the interface into two relaxed slabs, with the film still strained.", "shortest_distance_across_A": "The shortest distance between an atom of the substrate and one of the film.", "contact_potential_eV": "The film's work function less the substrate's, on the bare faces that join."}, "search": ["the learned potential PET-MAD, with D3's dispersion, relaxed 32 placings of 2 pairs of endings, and has a work of separation of 5.00 J/m² for this one", "Ti₂AlN ends, before relaxing and in one cell of its face, in Ti, N at 1.2 Å, Ti at 2.3 Å", "the potential has no spin, and was given Cr in place of Fe", "in the search, ferromagnetic Fe kept its bulk's structure throughout"], "other_endings": ["in the same DFT with Ti₂AlN ending in Al, Ti at 2.2 Å, which ranks 0.20 J/m² behind: contact potential +0.17 eV and work of separation 4.09 J/m², with a bare work function of 4.01 eV for Ti₂AlN and Al–Fe nearest across (its joined cell's furthest atom, of Al, moved 1.16 Å)"], "bonding": "shortest distance across 2.24 Å (Ti–Fe, the film's atom first); contacts within 1.17 times their covalent radii and 0.7 Å of both atoms' shortest: Ti–Fe 24.8 per nm² at 2.24–3.15 Å", "structure": {"cell_A": [[8.075, 0.0, 0.0], [-4.038, 6.993, 0.0], [0.0, 0.0, 38.4]], "symbols": "Fe Fe Fe Fe Fe Fe Fe Fe Fe Fe Fe Fe Fe Fe Fe Fe Fe Fe Fe Fe Fe Fe Fe Fe Fe Fe Fe Fe Fe Fe Fe Fe Fe Fe Fe Fe Fe Fe Fe Fe Fe Fe Fe Fe Fe Fe Fe Fe Fe Fe Fe Fe Fe Fe Fe Fe Al Ti N Ti Al Ti N Ti Al Ti N Ti Al Ti N Ti Al Ti N Ti Al Ti N Ti Al Ti N Ti Al Ti N Ti Al Ti N Ti Al Ti N Ti Al Ti N Ti Al Ti N Ti Al Ti N Ti Al Ti N Ti", "substrate_atoms": 56, "positions_from_the_learned_potential_A": [[-0.0, 2.33, 7.35], [8.07, 0.0, 8.17], [2.02, 1.17, 9.0], [-0.0, 2.33, 9.82], [0.0, 0.0, 10.64], [2.02, 1.17, 11.47], [-0.0, 2.33, 12.29], [-0.0, 0.0, 13.12], [2.02, 1.17, 13.94], [0.0, 2.33, 14.76], [-0.0, 0.0, 15.59], [2.02, 1.17, 16.41], [0.0, 2.33, 17.24], [0.0, 0.0, 18.06], [-2.02, 5.83, 7.35], [-2.02, 3.5, 8.17], [0.0, 4.66, 9.0], [-2.02, 5.83, 9.82], [-2.02, 3.5, 10.64], [0.0, 4.66, 11.47], [-2.02, 5.83, 12.29], [-2.02, 3.5, 13.12], [-0.0, 4.66, 13.94], [-2.02, 5.83, 14.76], [-2.02, 3.5, 15.59], [0.0, 4.66, 16.41], [-2.02, 5.83, 17.24], [-2.02, 3.5, 18.06], [4.04, 2.33, 7.35], [4.04, 0.0, 8.17], [6.06, 1.17, 9.0], [4.04, 2.33, 9.82], [-0.0, 6.99, 10.64], [6.06, 1.17, 11.47], [4.04, 2.33, 12.29], [4.04, 0.0, 13.12], [6.06, 1.17, 13.94], [4.04, 2.33, 14.76], [4.04, 0.0, 15.59], [6.06, 1.17, 16.41], [4.04, 2.33, 17.24], [-0.0, 6.99, 18.06], [2.02, 5.83, 7.35], [2.02, 3.5, 8.17], [4.04, 4.66, 9.0], [2.02, 5.83, 9.82], [2.02, 3.5, 10.64], [4.04, 4.66, 11.47], [2.02, 5.83, 12.29], [2.02, 3.5, 13.12], [4.04, 4.66, 13.94], [2.02, 5.83, 14.76], [2.02, 3.5, 15.59], [4.04, 4.66, 16.41], [2.02, 5.83, 17.24], [2.02, 3.5, 18.06], [2.62, 4.17, 31.05], [0.88, 4.49, 28.85], [2.03, 5.83, 27.7], [2.61, 4.16, 26.57], [0.88, 4.5, 24.39], [2.59, 4.18, 22.16], [2.03, 5.83, 20.97], [0.78, 4.59, 19.74], [-0.27, 3.17, 31.05], [-2.0, 3.5, 28.85], [-0.85, 4.83, 27.7], [-0.28, 3.16, 26.57], [-2.01, 3.5, 24.39], [-0.23, 3.18, 22.22], [-0.84, 4.88, 21.11], [-2.01, 3.5, 20.23], [2.04, 1.17, 31.05], [0.3, 1.5, 28.85], [1.45, 2.83, 27.7], [2.03, 1.16, 26.57], [0.3, 1.5, 24.39], [2.03, 1.17, 22.2], [1.47, 2.86, 21.1], [0.33, 1.57, 19.93], [4.92, 2.17, 31.05], [3.19, 2.5, 28.85], [4.34, 3.83, 27.7], [4.92, 2.16, 26.57], [3.18, 2.5, 24.39], [4.91, 2.12, 22.22], [4.29, 3.82, 21.11], [3.23, 2.44, 19.94], [7.23, 0.17, 31.05], [5.5, 0.5, 28.85], [6.65, 1.83, 27.7], [7.22, 0.17, 26.57], [5.49, 0.5, 24.39], [7.22, 0.15, 22.16], [6.68, 1.8, 21.11], [5.62, 0.54, 19.72], [-2.57, 5.17, 31.05], [3.76, 5.49, 28.85], [-3.16, 6.83, 27.7], [-2.58, 5.16, 26.57], [3.76, 5.5, 24.39], [-2.62, 5.2, 22.22], [-3.2, 6.84, 21.1], [3.72, 5.37, 19.74], [0.31, 6.16, 31.05], [-1.43, 6.49, 28.85], [3.76, 0.83, 27.7], [0.3, 6.16, 26.57], [-1.43, 6.5, 24.39], [0.32, 6.17, 22.16], [3.77, 0.8, 21.1], [-1.51, 6.48, 19.94]], "relaxed_positions_A": [[0.0, 2.33, 7.35], [8.07, 0.0, 8.17], [2.02, 1.17, 9.0], [0.0, 2.33, 9.82], [0.0, 0.0, 10.64], [2.02, 1.17, 11.47], [0.0, 2.33, 12.29], [-0.0, 0.0, 13.1], [2.01, 1.17, 13.98], [-0.0, 2.34, 14.79], [-0.01, 0.01, 15.55], [2.01, 1.17, 16.64], [-0.01, 2.38, 17.34], [-0.04, 0.05, 17.84], [-2.02, 5.83, 7.35], [-2.02, 3.5, 8.17], [0.0, 4.66, 9.0], [-2.02, 5.83, 9.82], [-2.02, 3.5, 10.64], [0.0, 4.66, 11.47], [-2.02, 5.83, 12.29], [-2.02, 3.5, 13.07], [-0.02, 4.67, 13.96], [-2.03, 5.84, 14.79], [-2.03, 3.5, 15.52], [-0.01, 4.69, 16.53], [-2.07, 5.82, 17.34], [-2.04, 3.51, 17.74], [4.04, 2.33, 7.35], [4.04, 0.0, 8.17], [6.06, 1.17, 9.0], [4.04, 2.33, 9.82], [0.0, 6.99, 10.64], [6.06, 1.17, 11.47], [4.04, 2.33, 12.29], [4.03, 0.01, 13.1], [6.05, 1.18, 13.95], [4.03, 2.33, 14.79], [4.02, 0.01, 15.55], [6.06, 1.16, 16.52], [4.07, 2.31, 17.33], [-0.02, 6.95, 17.84], [2.02, 5.83, 7.35], [2.02, 3.5, 8.17], [4.04, 4.66, 9.0], [2.02, 5.83, 9.82], [2.02, 3.5, 10.64], [4.04, 4.66, 11.47], [2.02, 5.83, 12.29], [2.01, 3.5, 13.1], [4.03, 4.66, 13.95], [2.01, 5.83, 14.78], [2.01, 3.5, 15.55], [4.01, 4.66, 16.52], [2.01, 5.83, 17.33], [2.07, 3.5, 17.84], [2.61, 4.17, 30.95], [0.88, 4.5, 28.75], [2.03, 5.83, 27.6], [2.61, 4.17, 26.48], [0.87, 4.5, 24.29], [2.6, 4.18, 22.05], [2.03, 5.83, 20.87], [0.85, 4.53, 19.7], [-0.27, 3.17, 30.95], [-2.01, 3.5, 28.75], [-0.85, 4.83, 27.6], [-0.28, 3.17, 26.48], [-2.01, 3.5, 24.29], [-0.25, 3.17, 22.09], [-0.85, 4.86, 20.96], [-2.0, 3.5, 19.99], [2.04, 1.17, 30.95], [0.3, 1.5, 28.75], [1.45, 2.83, 27.6], [2.03, 1.17, 26.48], [0.3, 1.5, 24.29], [2.03, 1.17, 22.08], [1.47, 2.86, 20.95], [0.32, 1.52, 19.81], [4.92, 2.17, 30.95], [3.19, 2.5, 28.75], [4.34, 3.83, 27.6], [4.91, 2.17, 26.48], [3.18, 2.5, 24.29], [4.91, 2.14, 22.09], [4.32, 3.82, 20.96], [3.21, 2.47, 19.81], [7.23, 0.17, 30.95], [5.49, 0.5, 28.75], [6.64, 1.84, 27.6], [7.22, 0.17, 26.48], [5.49, 0.51, 24.29], [7.21, 0.16, 22.05], [6.67, 1.82, 20.96], [5.54, 0.51, 19.69], [-2.58, 5.17, 30.95], [3.76, 5.5, 28.75], [-3.16, 6.83, 27.6], [-2.59, 5.17, 26.48], [3.76, 5.5, 24.29], [-2.61, 5.19, 22.09], [-3.19, 6.82, 20.95], [3.75, 5.45, 19.69], [0.31, 6.17, 30.95], [-1.43, 6.5, 28.75], [3.76, 0.84, 27.6], [0.3, 6.16, 26.48], [-1.43, 6.5, 24.29], [0.31, 6.16, 22.05], [3.78, 0.81, 20.95], [-1.46, 6.5, 19.81]], "largest_force_eV_per_A": 0.056}, "run_times": ["structure search with the learned potential PET-MAD and D3 (112 atoms): 143 s on 16 vCPUs (AMD EPYC).", "r²SCAN+rVV10 relaxation of a slab in our DFT code, 6 runs (56 to 112 atoms): 36 to 4,123 s each on 16 vCPUs (AMD EPYC, Intel Xeon).", "r²SCAN+rVV10 single point of a slab in our DFT code, 2 runs (112 atoms): 1,164 to 2,578 s each on 60 vCPUs (AMD EPYC, Intel Xeon).", "r²SCAN+rVV10 single point of a slab in our DFT code, 3 runs (56 atoms): 79 to 682 s each on 16 vCPUs (AMD EPYC)."]}